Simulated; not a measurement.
{"formula": "TiNb2Se6", "space_group": "C2/m", "property": "Bader charges", "method": {"name": "r²SCAN+rVV10, with Bader's analysis of the density", "program": "our DFT code", "known_error": "In our tests on over 100 crystals, our DFT code's and VASP's mean charges of an element differed by 0.01 e in the median, and by about 0.3 e at most, in perchlorates, where our DFT code's match a calculation with all the electrons."}, "notes": ["Sites are numbered by element in the order of the structure's list, and are given only where an element's atoms differ by 0.05 e or more.", "A Bader charge is not an oxidation state: in a salt it's usually smaller, and in an alloy it also counts how the atoms share the space.", "Our own script averages the atoms' charges, and gives any maximum of the density on a bond between two like atoms of a non-metal or metalloid to those atoms.", "Electrons between the atoms, as in an electride, count as an atom's unless the density has a maximum there."], "values": {"mean_charges_e": {"Ti": 1.67, "Nb": 1.61, "Se": -0.82}, "charges_of_unlike_sites_e": {"Se1": -0.81, "Se2": -0.79, "Se3": -0.84}, "mean_basin_volumes_Å3": {"Ti": 9.6, "Nb": 13.4, "Se": 27.0}}, "structure": {"cell": {"a": 13.815, "b": 3.501, "c": 8.689, "beta": 109.46}, "sites": [["Ti", "2a", 0, 0, 0], ["Nb", "4i", 0.3305, 0, 0.6631], ["Se", "4i", 0.0249, 0, 0.3058], ["Se", "4i", 0.3122, 0, 0.3563], ["Se", "4i", 0.3615, 0, 0.9755]], "relaxed_in": "r²SCAN+rVV10", "starting_structure": "a calculated one from the Alexandria database"}, "ground_state": {"method": "r²SCAN+rVV10", "program": "our DFT code", "energy_above_hull_meV_per_atom": 35, "magnetic_order": "none"}, "run_times": {"this_property": ["Our DFT code, r²SCAN+rVV10 single point with Bader charges (9 atoms, 480 k-points): 21 s on 16 vCPUs (AMD EPYC)."]}}